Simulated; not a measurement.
{"formula": "C14H11NO2S", "space_group": "P-1", "property": "orbital make-up of the electronic states", "method": {"name": "r²SCAN+rVV10, with Löwdin's projections of the states", "program": "our DFT code", "known_error": "In our tests on 61 crystals, our DFT code and VASP agreed within 0.05 eV on a centre and 1 point on a share nine times in ten, but another choice of orbitals often changes a share by 10 to 60% of itself, and typically moves a centre by 0.1 eV, or by 0.3 for an early metal's d and 0.7 for a metal's p."}, "notes": ["Our DFT code projects the states on free atoms' orbitals, made orthogonal by Löwdin's method, and our own script averages over energy, so counts and shares are approximate.", "A shell's centre is the mean energy of the middle 80% of its filled states, over all its element's atoms, and its marks are the means around their 10% and 90% points. Its count includes its share of the bonds, so a formally empty shell has one too.", "Energies are from the valence-band top, and states are counted down to −12 eV. A shell may have gaps between its marks, so its centre is a mean and needn't be a level. Weight in a distant band can pull a mark far out, and the centre too.", "The shares of the highest filled and the lowest empty state are means over any states that are degenerate with them. Those within 0.3 eV can differ, since a flatter band nearby can outweigh that state.", "The rest of the states lies in shells that aren't named, such as most elements' outer s, or in no orbital, as between the atoms.", "The remaining notes are on the crystal's structure and ground state.", "In a crystal of molecules, the gap in r²SCAN+rVV10 was typically 35 to 45% narrower than by G₀W₀ in our tests."], "caution": "Some of these results are doubtful; see the notes after them.", "values": {"filled_shells": {"C 2p": {"electrons_per_atom": 2.9, "centre_eV": -4.43, "lower_mark_eV": -9.3, "upper_mark_eV": -0.6}, "H 1s": {"electrons_per_atom": 0.7, "centre_eV": -5.5, "lower_mark_eV": -9.7, "upper_mark_eV": -2.5}, "O 2p": {"electrons_per_atom": 4.8, "centre_eV": -3.55, "lower_mark_eV": -6.9, "upper_mark_eV": -1.7}, "N 2p": {"electrons_per_atom": 3.4, "centre_eV": -3.64, "lower_mark_eV": -8.9, "upper_mark_eV": -1.1}, "S 3p": {"electrons_per_atom": 1.5, "centre_eV": -7.15, "lower_mark_eV": -10.6, "upper_mark_eV": -4.1}}, "shares_within_0.3_eV_of_the_valence_band_top_percent": {"C 2p": 90, "N 2p": 5, "O 2p": 3, "H 1s": 1, "the rest": 1}, "shares_within_0.3_eV_of_the_conduction_band_bottom_percent": {"C 2p": 83, "O 2p": 5, "S 3p": 4, "N 2p": 1, "H 1s": 1, "the rest": 7}, "shares_of_the_highest_filled_state_percent": {"C 2p": 89, "N 2p": 6, "O 2p": 4, "H 1s": 1, "the rest": 1}, "shares_of_the_lowest_empty_state_percent": {"C 2p": 84, "O 2p": 4, "S 3p": 4, "N 2p": 1, "the rest": 7}}, "structure": {"cell": {"a": 8.018, "b": 9.448, "c": 9.548, "alpha": 117.42, "beta": 113.32, "gamma": 92.18}, "sites": [["C", "2i", 0.01, 0.0435, 0.222], ["C", "2i", 0.038, 0.8279, 0.8056], ["C", "2i", 0.0941, 0.2888, 0.2141], ["C", "2i", 0.1239, 0.3207, 0.7169], ["C", "2i", 0.128, 0.3772, 0.8814], ["C", "2i", 0.1932, 0.028, 0.2701], ["C", "2i", 0.2324, 0.4206, 0.6967], ["C", "2i", 0.2418, 0.5331, 0.0254], ["C", "2i", 0.2772, 0.2735, 0.2602], ["C", "2i", 0.3226, 0.1447, 0.2879], ["C", "2i", 0.3476, 0.577, 0.8414], ["C", "2i", 0.3524, 0.6328, 0.0063], ["C", "2i", 0.4411, 0.3846, 0.2924], ["C", "2i", 0.4644, 0.685, 0.822], ["H", "2i", 0.0334, 0.2001, 0.6034], ["H", "2i", 0.0555, 0.3908, 0.1971], ["H", "2i", 0.0963, 0.0421, 0.7905], ["H", "2i", 0.0405, 0.3014, 0.8972], ["H", "2i", 0.1811, 0.8179, 0.841], ["H", "2i", 0.2247, 0.3784, 0.5672], ["H", "2i", 0.2351, 0.9323, 0.2983], ["H", "2i", 0.2439, 0.579, 0.1532], ["H", "2i", 0.4427, 0.7538, 0.1188], ["H", "2i", 0.4548, 0.5167, 0.3561], ["H", "2i", 0.4664, 0.1887, 0.0655], ["O", "2i", 0.3459, 0.7848, 0.4484], ["O", "2i", 0.3884, 0.9686, 0.7524], ["N", "2i", 0.3832, 0.663, 0.6408], ["S", "2i", 0.4336, 0.8334, 0.6335]], "relaxed_in": "r²SCAN+rVV10", "starting_structure": "a measured one from the Crystallography Open Database"}, "ground_state": {"method": "r²SCAN+rVV10", "program": "our DFT code", "energy_above_hull_meV_per_atom": 263, "magnetic_order": "none"}, "notes_on_the_results": {"notes": ["What a shell has below the lowest energy that is counted, as in the 2s bands of N, O and F, is left out, so its count can be short. That limit may run through a band here, so the marks and centres of S 3p may depend on it.", "The remaining notes are on the crystal's structure and ground state.", "Its volume ends 7% smaller than in the measured structure from which it began. The calculation leaves out thermal and zero-point expansion."]}, "run_times": {"this_property": ["Our DFT code, r²SCAN+rVV10 single point with density of states (58 atoms, 48 k-points, 448-point k-mesh for the density of states): 2.2 min on 16 vCPUs (AMD EPYC)."]}}